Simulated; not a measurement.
{"property": "formation energy and charge levels of a defect in a 2D semiconductor or insulator", "host": "monolayer SnO (litharge type)", "formula": "SnO", "defect": "an adatom of Na", "symbol": "Na_ad", "series": ["Adatoms on monolayer SnO, with what is put in changing", "Monolayers with Na as an adatom, with the host changing"], "method": "Plane-wave PAW DFT in our DFT code, on a free-standing monolayer that repeats only in its plane, with no symmetry and no vibrations. r²SCAN+rVV10 made 72 rough relaxations in a cell of 64 sites at one k-point, from different sites, remade bonds, random moves and net spins, and from the lowest neutral shapes among 120 relaxations in a learned potential. The search had no starts from the learned potential PET-MAD. In 3,051 other cases its starts gave a neutral form over 0.1 eV (4% of a typical gap) below the other first starts' in 1.0%, and such a form of another defect in 2.4%. That test covered only neutral states. r²SCAN+rVV10 relaxed the lowest few at each charge in the main cell of 100 sites at Γ, and HSE06, which has no dispersion here, relaxed the lowest few of those, and each charge's shape at the next. r²SCAN+rVV10 also tried HSE06's lowest. rev-vdW-DF2 relaxed only r²SCAN+rVV10's lowest, or failing that HSE06's. Each of these three functionals has its own lattice, which is held. Forces were brought under 0.025 eV/Å. The charges from −2 to +2 were tried. The screened hybrid is a single point on HSE06's structure. It is r²SCAN with a share of exact exchange that follows the sheet's calculated screening, from 21% at short range to 100% at long range. Spin–orbit coupling is only in the values that name it, which are single points with any moment along the normal. Each listed charge's lowest state in the main cell was tested by our DFT code's search for lower electronic states. A charged cell is corrected to a lone defect by our own form of the dielectric-slab correction (after Komsa and others, Phys. Rev. X 4, 031044), with r²SCAN+rVV10's static polarisabilities and the far atoms' potentials. The large cell has 196 sites.", "lab_check_and_known_error": "This kind missed its lab check for levels, sites and ionisation energies, and passed it for the type of doping. The levels were measured by tunnelling in Mo and W dichalcogenides on substrates, while these sheets are free, and are themselves uncertain by 0.1 to 0.35 eV. With spin–orbit shifts added, HSE06's one-electron levels missed 21 measured depths by 0.30 eV on average (14% of the gap, against a mark of 10%), mostly by being shallower, and ordered 87% of clearly different pairs rightly. Its charge transition levels missed 12 by 0.29 eV (15%), the screened hybrid's by 0.27 (14%), and both ordered only 55% rightly. HSE06 had the measured type of doping in 24 of 26 cases, and the site, shape or spin in 10 of 14, some of them measured on thicker crystals, and two hosts' ionisation energies missed by 3% on average. Before doubtful measurements were set aside those were 25 of 29, 10 of 15 and, for three hosts, 6%. No formation energy was checked against a measurement. In r²SCAN+rVV10, and mostly in Mo and W dichalcogenides, a cell about twice as large moved formation energies and levels by 0.02 eV on average (under 1% of the mean energy or gap), though a shallow carrier's can move by 0.2. In that functional VASP repeated 49 formation energies to 0.02 eV on average (0.7% of their mean size), and 99 levels to under 0.01 eV (0.3% of the gap). In 59 cases from across this kind, a search with three times the starts found an HSE06 state that was over 0.1 eV lower (4% of a typical gap) at 10 of 195 charges, by up to 0.85 eV, though at none in a Mo or W dichalcogenide.", "definitions": "A defect counts as named while its guests stay near their sites and no other atom leaves its own by most of a bond. Other defects of the same atoms, such as swaps, weren't searched in full. Charge transition levels are thermodynamic, between the lowest shapes and spins found at each charge, and include the weakly screened energy of charging a sheet in vacuum. Of the band gaps, only the screened hybrid's and G₀W₀'s have that energy too, so a level just beyond another method's edge (a negative depth) can be inside a free sheet's gap. The screened hybrid's depths can be a few tenths of an eV too large, as its gap is mostly wider than G₀W₀'s and lacks spin–orbit coupling. A substrate or a dielectric would narrow the gap, and make donors and acceptors shallower. A carrier spreads over the cell if its mean weight on the outer half of the atoms is over 60% of that on all. A charge that is only such a carrier isn't counted, and a method that doesn't hold a charge has no value for its levels. A defect that is positive at mid-gap acts as a donor, and one that is negative as an acceptor, while a neutral one may still be a deep trap. There two charges are given where a level lies within 0.1 eV, and a neutral defect's spread carrier counts as given up. The screening length is 2π times the in-plane polarisability. One-electron levels are Kohn–Sham eigenvalues above that method's valence band, aligned by the far atoms with no charge correction. They're among the ten bands on either side of the last filled one, less those that spread over the cell. Without spin or spin–orbit coupling each holds two electrons. HSE06's solid reservoirs have r²SCAN+rVV10's cells, which are scaled to its own minimum unless they hold layers, chains or molecules. In a limit that is rich in one of the host's elements, the monolayer sets the other's, and no further compound is considered. A method in which the monolayer is unstable against its elements has no such limits. Heights count from the bent sheet, and nearest atoms are in Å from the defect's middle, with z along the normal. Moments are Hirshfeld's. A small v is a vacancy.", "notes": ["The defects' structures include a slight distortion of the whole sheet.", "Na_ad(0) is counted, in r²SCAN+rVV10 and the runs that start from it, with another shape. There: One Na lies 2.48 Å beyond the sheet's outer plane of atoms, in line with a site of Sn on the sheet's far side along the normal, with 4 Sn at 3.54, 3.60 (×2) and 3.66 Å.", "At the charge +2, r²SCAN+rVV10 didn't hold a further hole at the defect.", "In HSE06 the level to the charge -2 lies well inside the conduction band, and isn't listed."], "host_values": {"lattice_constants_Å": {"HSE06": [3.778], "r²SCAN+rVV10": [3.755], "rev-vdW-DF2": [3.815]}, "bonds_in_HSE06_Å": {"Sn–O": [2.22]}, "band_gap_eV": {"HSE06": 3.99, "screened hybrid": 5.62, "r²SCAN+rVV10": 3.42, "rev-vdW-DF2": 3.05, "r²SCAN+rVV10 with spin–orbit coupling": 3.41, "G₀W₀ from r²SCAN, on HSE06's structure": 5.5}, "valence_band_from_the_vacuum_eV": {"HSE06": -6.1, "screened hybrid": -7.05, "r²SCAN+rVV10": -5.85, "rev-vdW-DF2": -5.58, "r²SCAN+rVV10 with spin–orbit coupling": -5.86}, "static_screening_length_in_r²SCAN+rVV10_Å": 35.6, "carriers_trapped_by_the_perfect_sheet": {"about": "In the same cells and methods, the sheet with no defect was searched for a pair of holes or of electrons that traps itself, from joined atoms and broken bonds, and in HSE06 for a single carrier, from a few distortions. A positive depth means that they are lower trapped than in the band, and a negative one that the state is metastable. No barrier to trapping was calculated, and none of this was checked against a measurement.", "states": [{"carriers": "an electron", "structure_in_HSE06": "Of the host's atoms, these have drawn apart: O–Sn from 2.22 to 3.40 Å (×2). The sheet bends by 0.2 Å across the cell. The largest moment is 0.62 μB, on Sn.", "transition": "(0/-1)", "below_the_conduction_band_eV": {"HSE06": 0.28, "screened hybrid": 0.99}}, {"carriers": "two electrons", "structure_in_HSE06": "Of the host's atoms, these have drawn together: Sn–Sn from 3.78 to 2.96 Å. Of the host's atoms, these have drawn apart: O–Sn from 2.22 to 3.37 Å (×2) and O–Sn from 2.22 to 3.41 Å (×2). The sheet bends by 0.2 Å across the cell.", "transition": "(0/-2)", "below_the_conduction_band_eV": {"HSE06": 0.14, "screened hybrid": 0.84, "r²SCAN+rVV10": -0.21}}, {"carriers": "a hole", "structure_in_HSE06": "No bond is made or broken. The largest moment is 0.52 μB, on Sn.", "transition": "(+1/0)", "above_the_valence_band_eV": {"HSE06": 0.01, "screened hybrid": 0.78}}, {"carriers": "two holes", "structure_in_HSE06": "One O lies 0.25 Å from the sheet's middle plane, with 1 O at 1.45 Å and 2 Sn at 2.18 and 2.20 Å. A site of O is empty, and around it Sn–Sn is 3.74, 3.85, 3.89, 4.02, 4.16 and 4.33 Å, against 3.54 and 3.78 Å in the perfect sheet. Of the host's atoms, these have drawn apart: O–Sn from 2.22 to 2.68 Å and O–Sn from 2.22 to 2.90 Å. The sheet bends by 0.3 Å across the cell.", "transition": "(+2/0)", "above_the_valence_band_eV": {"HSE06": -1.02, "screened hybrid": -0.39, "r²SCAN+rVV10": -1.55}}]}, "formation_energy_eV_per_formula_unit": {"HSE06": -2.35, "r²SCAN+rVV10": -2.63, "rev-vdW-DF2": -2.62}}, "formation_energy_when_neutral_eV": {"caution": "Some of these results are doubtful; see the notes after them.", "from bcc Na": {"HSE06": 0.72, "r²SCAN+rVV10": 0.63, "rev-vdW-DF2": 0.59, "r²SCAN+rVV10 in the large cell": 0.64}, "notes_on_the_results": {"caution": ["At the charge 0, r²SCAN+rVV10 has another shape or spin than HSE06, and rev-vdW-DF2 starts from that."]}}, "energy_released_as_the_free_neutral_atom_joins_the_sheet_eV": {"HSE06": 0.33, "r²SCAN+rVV10": 0.5, "rev-vdW-DF2": 0.43, "r²SCAN+rVV10 in the large cell": 0.49}, "charge_with_the_Fermi_level_at_mid_gap": {"HSE06": "+1", "screened hybrid": "+1", "r²SCAN+rVV10": "+1", "rev-vdW-DF2": "+1"}, "charges_stable_within_the_gap": {"HSE06": [1, 0, -1], "screened hybrid": [1, 0, -1]}, "charge_transition_levels": [{"transition": "(+1/0)", "caution": "Some of these results are doubtful; see the notes after them.", "from_the_vacuum_eV": {"HSE06": -3.5, "screened hybrid": -3.58, "r²SCAN+rVV10": -3.56, "rev-vdW-DF2": -3.73, "r²SCAN+rVV10 with spin–orbit coupling": -3.57, "r²SCAN+rVV10 in the large cell": -3.54}, "above_the_valence_band_eV": {"HSE06": 2.6, "screened hybrid": 3.47, "r²SCAN+rVV10": 2.29, "rev-vdW-DF2": 1.86, "r²SCAN+rVV10 with spin–orbit coupling": 2.29, "r²SCAN+rVV10 in the large cell": 2.31}, "below_the_conduction_band_eV": {"HSE06": 1.39, "screened hybrid": 2.15, "r²SCAN+rVV10": 1.13, "rev-vdW-DF2": 1.19, "r²SCAN+rVV10 with spin–orbit coupling": 1.12, "r²SCAN+rVV10 in the large cell": 1.1}, "notes_on_the_results": {"caution": ["At the charge 0, r²SCAN+rVV10 has another shape or spin than HSE06, and rev-vdW-DF2 starts from that."]}}, {"transition": "(0/-1)", "caution": "Some of these results are doubtful; see the notes after them.", "from_the_vacuum_eV": {"HSE06": -3.1, "screened hybrid": -3.06, "r²SCAN+rVV10": -3.06, "rev-vdW-DF2": -3.01, "r²SCAN+rVV10 with spin–orbit coupling": -3.09, "r²SCAN+rVV10 in the large cell": -3.07}, "above_the_valence_band_eV": {"HSE06": 3.0, "screened hybrid": 3.99, "r²SCAN+rVV10": 2.8, "rev-vdW-DF2": 2.57, "r²SCAN+rVV10 with spin–orbit coupling": 2.77, "r²SCAN+rVV10 in the large cell": 2.78}, "below_the_conduction_band_eV": {"HSE06": 0.99, "screened hybrid": 1.63, "r²SCAN+rVV10": 0.62, "rev-vdW-DF2": 0.48, "r²SCAN+rVV10 with spin–orbit coupling": 0.63, "r²SCAN+rVV10 in the large cell": 0.63}, "notes_on_the_results": {"caution": ["At the charge 0, r²SCAN+rVV10 has another shape or spin than HSE06, and rev-vdW-DF2 starts from that."]}}], "agreement_of_the_methods": "HSE06, r²SCAN+rVV10 and rev-vdW-DF2 agree on the sign of the formation energy from the elements, and span 0.13 eV, or 18% of the largest. HSE06, screened hybrid, r²SCAN+rVV10 and rev-vdW-DF2 agree on its charge at mid-gap. From the vacuum, the 4 functionals' (+1/0) levels span 0.23 eV, or 6% of HSE06's gap. From the vacuum, the 4 functionals' (0/-1) levels span 0.09 eV, or 2% of HSE06's gap.", "states": [{"charge": 1, "method": "HSE06", "net_spin_μB": 0, "structure": "One Na lies 2.19 Å beyond the sheet's outer plane of atoms, in line with a site of Sn on the sheet's far side along the normal, with 4 Sn at 3.40 (×2) and 3.42 (×2) Å. The sheet bends by 0.3 Å across the cell.", "Bader_charges_e": ["Na +0.87"], "one_electron_levels_in_the_gap_eV": {"HSE06": ["3.35: empty, 40% on Sn, 38% on Na, 22% on O", "3.91: empty, 60% on Sn, 25% on O, 15% on Na", "3.98: empty, 65% on Sn, 31% on O"], "r²SCAN+rVV10 with spin–orbit coupling": ["2.90 (×2): empty", "3.31 (×2): empty", "3.38 (×2): empty"]}, "charge_correction_eV": 0.9, "nearest_atoms": ["Na 0.00 0.00 3.11", "Sn 1.74 -1.87 0.88", "Sn -1.91 -1.72 0.87", "Sn 1.94 1.72 0.88", "Sn -1.78 1.90 0.88"]}, {"charge": 0, "method": "HSE06", "net_spin_μB": 1, "structure": "One Na lies 2.28 Å beyond the sheet's outer plane of atoms, in line with a site of Sn on the sheet's far side along the normal, with 4 Sn at 3.20, 3.35, 3.52 and 3.54 Å. Of the host's atoms, these have drawn apart: O–Sn from 2.22 to 3.14 Å and O–Sn from 2.22 to 3.15 Å.", "largest_moments_μB": ["Sn 0.51", "Na 0.16"], "Bader_charges_e": ["Na +0.80"], "one_electron_levels_in_the_gap_eV": {"HSE06": ["0.11: up, filled, 60% on Sn, 40% on O", "1.55: up, filled, 60% on Sn, 20% on Na, 20% on O", "3.66 (×2): up, empty, 53% on Sn, 26% on Na, 20% on O", "3.86: up, empty, 66% on Sn, 28% on O, 7% on Na", "3.92: up, empty, 67% on Sn, 29% on O", "0.13: down, filled, 60% on Sn, 40% on O", "2.91: down, empty, 52% on Sn, 29% on Na, 19% on O", "3.78: down, empty, 71% on Sn, 27% on O", "3.84: down, empty, 50% on Sn, 30% on Na, 19% on O", "3.93: down, empty, 67% on Sn, 29% on O"], "r²SCAN+rVV10 with spin–orbit coupling": ["2.42: filled", "3.19: empty", "3.33 (×2): empty"]}, "nearest_atoms": ["Na 0.00 0.00 3.41", "Sn 1.51 -1.49 1.01", "Sn -1.94 1.95 1.50", "Sn -2.06 -1.71 1.12", "Sn 1.72 2.08 1.12"], "next_states_found": [{"higher_by_eV": {"HSE06": 0.01}, "net_spin_μB": 1, "structure": "One Na lies 2.57 Å beyond the sheet's outer plane of atoms, in line with a site of Sn on the sheet's far side along the normal, with 4 Sn at 3.66, 3.69 (×2) and 3.71 Å."}]}, {"charge": -1, "method": "HSE06", "net_spin_μB": 0, "structure": "One Na lies 2.39 Å beyond the sheet's outer plane of atoms, in line with a site of Sn on the sheet's far side along the normal, with 4 Sn at 3.18, 3.37 and 3.60 (×2) Å. Of the host's atoms, these have drawn apart: O–Sn from 2.22 to 3.45 Å (×2). The sheet bends by 0.2 Å across the cell.", "Bader_charges_e": ["Na +0.64"], "one_electron_levels_in_the_gap_eV": {"HSE06": ["0.08: filled, 59% on Sn, 41% on O", "0.15: filled, 59% on Sn, 40% on O", "2.24: filled, 58% on Sn, 25% on Na, 17% on O", "3.64: empty, 53% on Na, 36% on Sn, 11% on O", "3.77: empty, 71% on Sn, 25% on O"], "r²SCAN+rVV10 with spin–orbit coupling": ["0.02 (×2): filled", "0.11 (×2): filled", "0.20 (×2): filled", "2.09 (×2): filled", "3.18 (×2): empty", "3.33 (×2): empty"]}, "charge_correction_eV": 0.63, "nearest_atoms": ["Na 0.00 0.00 3.61", "Sn -1.80 1.81 1.71", "Sn 1.63 -1.63 1.14", "Sn -1.99 -1.80 1.21", "Sn 1.80 1.99 1.21"], "next_states_found": [{"higher_by_eV": {"HSE06": 0.2}, "net_spin_μB": 0, "structure": "One O lies 0.84 Å along the normal and 0.82 Å sideways from a site of O, with 3 Sn at 2.09 (×2) and 2.17 Å. From it, that site's other neighbours are 1 Sn at 3.15 Å. One Na lies 1.97 Å beyond the sheet's outer plane of atoms, bridging two atoms, with 3 Sn at 3.10, 3.13 and 3.64 Å. Of the host's atoms, these have drawn together: Sn–Sn from 3.78 to 3.05 Å. Of the host's atoms, these have drawn apart: O–Sn from 2.22 to 2.85 Å and O–Sn from 2.22 to 2.98 Å. The sheet bends by 0.3 Å across the cell."}]}], "lowest_neutral_shapes_of_the_search": [{"method": "r²SCAN+rVV10, roughly, in the small cell", "above_the_lowest_eV": 0.0, "net_spin_μB": 1, "structure": "One Na lies 2.48 Å beyond the sheet's outer plane of atoms, in line with a site of Sn on the sheet's far side along the normal, with 4 Sn at 3.54, 3.60 (×2) and 3.67 Å."}, {"method": "r²SCAN+rVV10, roughly, in the small cell", "above_the_lowest_eV": 0.03, "net_spin_μB": 1, "structure": "One Na lies 2.27 Å beyond the sheet's outer plane of atoms, in line with a site of Sn on the sheet's far side along the normal, with 4 Sn at 3.20, 3.35, 3.49 and 3.51 Å. Of the host's atoms, these have drawn apart: O–Sn from 2.21 to 3.12 Å and O–Sn from 2.21 to 3.13 Å."}], "run_times": ["r²SCAN+rVV10 single point in our DFT code (64 atoms): 26 s on 4 vCPUs (AMD EPYC).", "r²SCAN+rVV10 rough relaxations of the search, up to eight in turn, in our DFT code, 16 runs (65 atoms): 127 to 6,426 s each on 4 vCPUs (AMD EPYC 9755).", "relaxations with a learned potential, and not DFT (65 atoms): 8 s on one shared H100.", "r²SCAN+rVV10 single point in our DFT code, 6 runs (100 to 101 atoms): 32 to 206 s each on 16 vCPUs (AMD EPYC, AMD EPYC 9755).", "r²SCAN+rVV10 relaxation in our DFT code, 8 runs (101 atoms): 147 to 833 s each on 16 vCPUs (AMD EPYC 9755).", "HSE06 single point in our DFT code (100 atoms): 16 s on one H200.", "HSE06 relaxation in our DFT code, 15 runs (101 atoms): 14 to 36 s each on one H100.", "HSE06 search for a lower electronic state in our DFT code, 5 runs (101 atoms): 32 to 42 s each on one H100.", "r²SCAN+rVV10 search for a lower electronic state in our DFT code, 5 runs (101 atoms): 243 to 592 s each on 16 vCPUs (AMD EPYC 9755).", "screened hybrid single point in our DFT code (100 atoms): 31 s on one H200.", "screened hybrid single point with a search for a lower electronic state in our DFT code, 4 runs (101 atoms): 36 to 138 s each on one H100.", "rev-vdW-DF2 single point in our DFT code (100 atoms): 28 s on 16 vCPUs (AMD EPYC).", "rev-vdW-DF2 relaxation with a search for a lower electronic state in our DFT code, 4 runs (101 atoms): 134 to 532 s each on 16 vCPUs (AMD EPYC 9755).", "r²SCAN+rVV10 spin–orbit single point in our DFT code (100 atoms): 14 s on one H100.", "r²SCAN+rVV10 spin–orbit single point with a search for a lower electronic state in our DFT code, 4 runs (101 atoms): 11 to 47 s each on one H100.", "r²SCAN+rVV10 single point in our DFT code (196 atoms): 25 s on one H100.", "r²SCAN+rVV10 relaxation in our DFT code, 4 runs (197 atoms): 19 to 65 s each on one H100."]}